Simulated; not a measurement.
{"formula": "BiCoPaO5", "space_group": "C2/c", "property": "refractive index and optical absorption", "method": {"name": "r²SCAN+U by independent particles, moved to HSE06's gap, without excitons, local fields, phonons or spin–orbit coupling", "program": "dft", "known_error": "We have no test on magnets, and in our tests on 54 other crystals with direct gaps over 1.2 eV, it missed the refractive index measured below the gap by 3% on average."}, "notes": ["Spin–orbit coupling, which is left out, narrows the band gap by an estimated 0.21 eV, and may move the onsets by as much.", "The onsets share the error of HSE06's gap. In our tests on 44 magnetic insulators of 3d metals, HSE06 missed the measured gap, mostly an edge of absorption, by 0.7 eV on average, and was usually too wide.", "The remaining notes are on the crystal's structure and ground state.", "Few compounds of Pa have been made, so a missing competing phase is likelier than usual.", "In our tests on oxides, the gap in r²SCAN with a U missed measured ones by 0.5 eV on average, and was about as often too wide as too narrow.", "With spin–orbit coupling a gap in r²SCAN+U is usually too narrow, so it needn't be nearer the real one than the gap without.", "r²SCAN+U can choose the wrong magnetic order, or give one to a crystal that really has none."], "caution": "The crystal's structure or ground state is in some doubt; see the notes after the results.", "values": {"refractive_index_at_long_wavelengths": 2.2, "electronic_permittivity": 4.83, "refractive_index_at_589_nm": 2.29, "refractive_index_at_589_nm_by_polarisation": {"at 14° from c": 2.2, "along b": 2.3, "at 35° from a": 2.37}, "birefringence_at_long_wavelengths": 0.16, "birefringence_at_589_nm": 0.174, "abbe_number": null, "onset_of_direct_absorption_at_1_per_μm_eV": 2.99, "onset_above_band_gap_eV": 0.3, "onset_of_direct_absorption_at_10_per_μm_eV": 4.02, "direct_absorption_at_589_nm_per_μm": 0, "efficiency_of_an_ideal_solar_cell_0.5_μm_thick_by_direct_absorption_percent": 5.1}, "structure": {"cell": {"a": 6.903, "b": 9.861, "c": 7.783, "beta": 111.52}, "sites": [["Bi", "4e", 0, 0.3682, 0.25], ["Co", "4e", 0, 0.6892, 0.25], ["Pa", "4a", 0, 0, 0], ["O", "4e", 0, 0.0968, 0.25], ["O", "8f", 0.1365, 0.1819, 0.6449], ["O", "8f", 0.1611, 0.4528, 0.9241]], "relaxed_in": "r²SCAN+U (U = 2.3 eV on Co)", "starting_structure": "a calculated one from the Alexandria database"}, "ground_state": {"method": "r²SCAN+U", "program": "dft", "energy_above_hull_meV_per_atom": 164, "magnetic_order": "antiferromagnetic"}, "notes_on_the_results": {"notes": ["Every transition is moved up by 0.71 eV, which makes the least direct gap 2.71 eV, as in HSE06. The band gap in HSE06 is 2.68 eV, and without phonons nothing is absorbed between the two.", "The transition across r²SCAN+U's least direct gap is forbidden or nearly so: its Kane energy 2|p|²/m is under 0.01 eV. The first transition at that point whose mean Kane energy is 1 eV or more lies 2.09 eV higher.", "Some polarisation reaches 1 per μm at 2.78 eV, and at 3.22 eV all of them do, a spread of 0.44 eV. The first polarisation lies perpendicular to the bc plane and the last along b, 90° apart. In between, the strongest absorption falls back to 1.1 per μm, at 2.90 eV.", "Up to 10 eV, the mean ε₂, smoothed by 0.1 eV, has a peak of 6.0 at 7.4 eV.", "The mean index rises by 0.0824 from 656 to 486 nm, for an Abbe number of 15.7, which doesn't count, since the crystal absorbs at or near those wavelengths.", "Sunlight (AM1.5G) offers 4.2 mA/cm² above the band gap of 2.68 eV, of which a film 500 nm thick on a mirror, with no reflection at its front, absorbs 2.3. With only the radiative loss of a perfect absorber with that gap, a film's efficiency would be 5.1%.", "In a magnet one shift for all transitions is crude, and those within an ion's own shell, which colour many such crystals, are missing. If p, d or f levels of Bi and Pa form a band edge, spin–orbit coupling mixes them, which can brighten a weak or forbidden transition, though not one that parity forbids, and can shrink the spread between polarisations. r²SCAN+U misplaces the f levels of Pa, so the transitions from or to them are unreliable.", "The remaining notes are on the crystal's structure and ground state.", "The ground state's band edges weren't searched for again with spin–orbit coupling, so its gap with that may be too wide."]}, "run_times": {"this_property": ["HSE06 single point with band energies (32 atoms, 20 k-points, bands at 6 k-points, spin-polarised): 14 min on 32 vCPUs (Intel Xeon).", "r²SCAN+U single point with independent-particle optics, 2 runs (32 atoms, 80 k-points, spin-polarised): 2.1 min (1 k-point for the optics, 115 empty bands) and 71 min (170 empty bands, k·p interpolation between the k-points) on 16 vCPUs (Intel Xeon).", "Together these used 27 vCPU-hours."]}}